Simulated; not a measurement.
{"formula": "Ga2S3", "space_group": "Cc", "property": "refractive index and optical absorption", "method": {"name": "r²SCAN by independent particles, moved to HSE06's gap, without excitons, local fields, phonons or spin–orbit coupling", "program": "dft", "known_error": "In our tests on 54 crystals with direct gaps over 1.2 eV, it missed the refractive index measured below the gap by 3% on average, while Abbe numbers were about a quarter too high, and absorption near the edge was often only half the measured."}, "notes": ["The onsets share the error of HSE06's gap. In our tests on 150 semiconductors to which it gave 1 to 4 eV, HSE06 missed the measured gap by 0.3 eV on average, and was up to about 1 eV too narrow in ionic ones.", "The remaining notes are on the crystal's structure and ground state.", "A crystal with this formula and space group has been made, but this one began from another, predicted structure, and needn't have the same arrangement of atoms.", "The gap in r²SCAN is typically 20 to 30% too narrow, by our tests."], "structure": {"cell": {"a": 6.416, "b": 11.271, "c": 6.377, "beta": 108.69}, "sites": [["Ga", "4a", 0, 0.0841, 0], ["Ga", "4a", 0.0325, 0.2531, 0.5038], ["S", "4a", 0.1381, 0.413, 0.3655], ["S", "4a", 0.1489, 0.251, 0.8872], ["S", "4a", 0.1527, 0.0795, 0.3826]], "relaxed_in": "r²SCAN", "starting_structure": "a calculated one from the Materials Project"}, "values": {"refractive_index_at_long_wavelengths": 2.36, "electronic_permittivity": 5.57, "refractive_index_at_589_nm": 2.47, "birefringence_at_long_wavelengths": 0.006, "birefringence_at_589_nm": 0.008, "abbe_number": 16, "onset_of_direct_absorption_at_1_per_μm_eV": 3.21, "onset_above_band_gap_eV": 0.13, "onset_of_direct_absorption_at_10_per_μm_eV": 3.88, "direct_absorption_at_589_nm_per_μm": 0, "efficiency_of_an_ideal_solar_cell_0.5_μm_thick_by_direct_absorption_percent": 2.8}, "measured": ["Measured on Ga2S3 (γ, F-43m): electronic permittivity 5.8 (298 K, infrared reflectivity).", "Measured: size of the birefringence 0.0239 (β, monoclinic, single crystal)."], "ground_state": {"method": "r²SCAN", "program": "dft", "energy_above_hull_meV_per_atom": 0, "magnetic_order": "none"}, "notes_on_the_results": {"notes": ["Every transition is moved up by 0.62 eV, which makes the least direct gap 3.08 eV, as in HSE06. That is also its band gap.", "The transition across r²SCAN's least direct gap, at Γ, is allowed: its Kane energy 2|p|²/m is 2.13 eV, as a mean over polarisations.", "Some polarisation reaches 1 per μm at 3.10 eV, and at 3.62 eV all of them do, a spread of 0.51 eV. The first polarisation lies along c and the last nearly perpendicular to the bc plane, 85° apart.", "Up to 10 eV, the mean ε₂, smoothed, has peaks of 9.1 at 6.0 eV and 11 at 7.2 eV.", "Sunlight (AM1.5G) offers 1.4 mA/cm² above the band gap of 3.08 eV, of which a film 500 nm thick on a mirror, with no reflection at its front, absorbs 1.1. With only the radiative loss of a perfect absorber with that gap, a film's efficiency would be 2.8%."]}, "run_times": {"this_property": ["HSE06 single point with band energies (10 atoms, 36 k-points, bands at 4 k-points): 20 s on 16 vCPUs (AMD EPYC).", "r²SCAN single point with independent-particle optics, 2 runs (10 atoms, 80 k-points): 15 s (1 k-point for the optics, 18 empty bands) and 4.5 min (42 empty bands) on 4 vCPUs (AMD EPYC).", "Together these used 24 vCPU-minutes."]}}